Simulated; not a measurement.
{"formula": "NiCu", "space_group": "P-3m1", "property": "phonon-limited electrical resistivity", "method": {"name": "An attempt at harmonic phonons and their coupling to each spin's electrons by linear response in PBEsol, without spin–orbit coupling, and then at the Boltzmann equation with the spins held as they came out, whose result our own script scales to the converged plasma energies", "program": "dft"}, "notes": ["Its metals are perfectly ordered here, and a real alloy of them may not be. The resistivity is the ordered model's. Scattering by disorder is left out, and can far outweigh the phonons', so the disordered alloy's may be many times higher.", "Magnons and disorder of the spins are left out. They add to the resistivity and mix the two spins' currents, the more so the nearer the ordering temperature is, which isn't calculated here.", "These numbers are for spins that are held in order, which can itself make directions differ. If the real crystal orders only below 300 K, or not at all, then at 300 K its current isn't polarised, and any disordered moments may scatter more than the phonons do.", "It's in PBEsol since we don't run r²SCAN's linear response on magnets.", "The remaining notes are on the crystal's structure and ground state.", "r²SCAN can give a metal moments that are too large, or that the real one lacks, and can choose the wrong order."], "caution": "Some of these results are doubtful; see the notes after them.", "structure": {"cell": {"a": 2.486, "c": 8.201}, "sites": [["Ni", "2d", "1/3", "2/3", 0.1196], ["Cu", "2d", "1/3", "2/3", 0.6277]], "relaxed_in": "r²SCAN", "starting_structure": "a calculated one from the Alexandria database"}, "values": {"resistivity_300K_microohm_cm": null}, "ground_state": {"method": "r²SCAN", "program": "dft", "energy_above_hull_meV_per_atom": 44, "magnetic_order": "antiferromagnetic", "kind_of_order_is_decided_in_this_method": false}, "notes_on_the_results": {"notes": ["No value is given. Its Fermi surface has features that are too fine for the mesh. There were 2 runs, in which the phonons' mesh, the k-points and the Fermi surface's mesh stood for supercells of the following widths. At 12, 37 and 99 Å, the Fermi surface wasn't well resolved. At 12, 37 and 148 Å, the same happened. No larger mesh was tried, by our limits on a calculation's memory and time.", "The run's numbers follow all the same. They may be far off.", "The DFT code relaxed the crystal again in PBEsol, starting from the ground state's magnetic order, where its volume is 1.4% smaller. The moments within its atoms' spheres are 38% below the ground state's. Linear response gave its harmonic phonons and their coupling to each spin's electrons, on a mesh that stands for a supercell 12 Å wide.", "With the spins held as they came out, the Boltzmann equation gives a perfect crystal 13.1 μΩ cm from phonons at 300 K, as the inverse of its mean conductivity. It is 10.5 in the plane of a and b, and 26.4 along c. The mean free path, weighted by the current, comes out at 10.3 nm, far over the 1.45 that λ_tr and the carriers' speeds give, so it isn't among the values. A few carriers with next to nowhere to scatter to probably swamp its mean, and may make the resistivity too low. The main carriers' path is so short that a real crystal's resistivity would begin to saturate.", "Carriers, in PBEsol: those of each spin have a plasma energy of 3.27 eV and 1.16 states per eV per atom, with λ = 0.74 and λ_tr = 0.59. λ_tr counts each collision by how much it turns the current.", "The two spins conduct alike along every direction, so the current isn't polarised.", "By Drude's formula, the resistivity is scaled from the plasma energies on the Fermi surface's mesh to the converged ones. On half as many points along each axis of that mesh, it differs by up to 15%. For a spin that carries much of the current, the density of states on the mesh for the Fermi surface is 21% above the converged one, so λ is probably about as much too high. These numbers are from the run at 12, 37 and 148 Å. The phonons were calculated directly at none of the wavevectors that would double the magnetic cell, so an instability there could be missed.", "The remaining notes are on the crystal's structure and ground state.", "Another structure of this formula, one from the Materials Project in space group R-3m, lies 5 meV per atom below the crystal.", "The magnetic order is undecided, since the lowest states are too close to rank with confidence."], "on_the_method": {"known_error": "It leaves out magnons and disorder of the spins, and in our tests it gave 0.24 to 0.79 times the measured resistivities of seven magnets that are ordered at 300 K, and Fe's current a polarisation of 21%, against 77% measured in a film (arXiv:2412.20531). Those runs had passed the checks that this one failed."}}, "run_times": {"this_property": ["PBEsol single point, 2 runs (8 atoms, spin-polarised): 7 s (144 k-points) and 18 s (1,089 k-points) on 4 vCPUs (Intel Xeon).", "PBEsol relaxation (8 atoms, 450 k-points, spin-polarised, 6 steps): 4 s on 16 vCPUs (AMD EPYC).", "PBEsol DFPT electron–phonon coupling with its ground state and Boltzmann resistivity, 2 runs (8 atoms, 675 k-points, 25-point q-mesh, spin-polarised): 61 min (12,800-point fine k- and q-mesh) and 8.0 h (43,200-point fine k- and q-mesh) on 60 vCPUs.", "Together these used 542 vCPU-hours."]}}